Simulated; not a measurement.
{"material": "amorphous Ti₇₂Ba₂₈ oxide", "family": "optical oxide films and glasses", "design": {"base": "Ti", "second": "Ba", "second_percent": 28, "third": null, "third_percent": 0, "fourth": null, "fourth_percent": 0}, "nominal_atomic_percent": {"Ba": 10.29, "O": 63.24, "Ti": 26.47}, "method": "One cell of this glass, which learned potentials quenched from the melt and DFT then relaxed. One cell's values scatter about the glass's. Springs kept the hot anions from pairing. So fast a quench leaves more disorder than a real glass has, and the composition may really crystallise or unmix. VASP then calculated the cells in r²SCAN+rVV10 at one k-point, without spin. A cell counts as relaxed if no force is over 0.15 eV/Å. A learned potential proposes how the ions follow a strain or a field, and directions in which it slides are pinned. That can leave one cell's modulus a fifth too high. The moduli are Voigt's averages, an upper bound. Neighbours are counted within 1.32 times the cation's usual distance to its three nearest anions, and their means are over the cations. The mean bond length averages each kind of bond's median. The formation energy is from the elements' crystals and molecules, whose runs had their own cutoff and k-meshes, with no correction. The electrons' responses are plain r²SCAN's. The spectrum is of independent electrons on a finer mesh, with the empty bands raised by HSE06's shift. Tauc's line is fitted where α is 30,000 to 200,000 per cm, and no gap is given where it ends well below the cells' lowest transitions. The index is at 633 nm, from ε∞ in a finite field, with that spectrum's dispersion.", "check_against_measurements": {"summary": "Against measurements on dense films and bulk glasses of oxides and oxynitrides, this method's mean error, and its root-mean-square error in a change, were: density 1% low and 5% (45 cases); Young's modulus 18% low and 21% (29 cases); index 1% high and 3% (34 cases); dielectric constant κ 3% low and 37% (76 cases); Tauc gap 13% low and 23% (31 cases, and 1 with no value). Over amorphous materials of all sorts, they were 1% high and 2% for 50 bond lengths, and 1% high and 13% for 53 coordination numbers. No formation energy or thermal conductivity was compared.", "properties": {"density": {"bar": "met", "least_change_taken_as_resolved": "12%"}, "Young's modulus": {"bar": "missed, with an error in a change of 21% (23% among films), against a bar of 11% and 64% for predicting no change", "least_change_taken_as_resolved": "26%"}, "refractive index": {"bar": "missed, with an error in a change of 4.1% among films, against a bar of 3.5% and 19% for predicting no change", "least_change_taken_as_resolved": "7%"}, "dielectric constant κ": {"bar": "missed, with an error in a change of 37% (45% among films), against a bar of 15% and 90% for predicting no change", "least_change_taken_as_resolved": "57%"}, "Tauc gap": {"bar": "missed, with an error in a change of 23%, against a bar of 9% and 39% for predicting no change", "least_change_taken_as_resolved": "26%"}, "mean bond length": {"bar": "missed, with an error in a change of 2.7% among films, against a bar of 2% and 22% for predicting no change", "least_change_taken_as_resolved": "4%"}, "mean coordination number": {"bar": "missed, with an error in a change of 13% (15% among films), against a bar of 10% and 69% for predicting no change", "least_change_taken_as_resolved": "17%"}}}, "atoms_in_the_cell": {"Ba": 10, "O": 62, "Ti": 26}, "density_g_per_cm3": 4.469, "youngs_modulus_gpa": 84.275, "mean_coordination": 6.556, "mean_bond_length_angstrom": 2.295, "formation_energy_ev_per_atom": -3.379, "static_dielectric_constant": 23.948, "refractive_index": 2.149, "tauc_gap_ev": 4.261, "bulk_modulus_gpa": 86.265, "shear_modulus_gpa": 31.512, "electronic_dielectric_constant": 4.398, "hse06_gap_between_levels_at_gamma_ev": 4.466, "failures": [], "structure_from_the_learned_potential": {"cubic_cell_side_angstrom": 11.012, "positions_angstrom": {"Ba": [[4.3, 0.141, 1.506], [1.224, 2.928, 3.303], [5.99, 7.944, 3.778], [0.997, 8.502, 9.761], [5.273, 0.948, 5.525], [9.686, 8.812, 2.523], [0.796, 2.281, 7.312], [6.865, 4.614, 7.75], [5.102, 7.0, 10.464], [1.951, 6.87, 3.326]], "O": [[9.552, 0.751, 3.454], [9.546, 3.521, 8.946], [0.561, 9.601, 4.164], [0.985, 0.817, 5.099], [0.496, 4.803, 10.826], [10.381, 1.78, 0.124], [0.926, 4.837, 8.155], [7.409, 2.318, 1.259], [5.237, 9.022, 6.292], [5.668, 2.213, 7.92], [4.343, 6.648, 7.372], [9.028, 4.328, 0.421], [3.432, 10.841, 3.931], [0.339, 10.423, 0.616], [9.857, 0.668, 6.556], [8.698, 6.535, 1.602], [3.555, 8.761, 8.739], [1.765, 7.274, 7.372], [3.644, 4.072, 7.618], [10.789, 4.458, 5.465], [5.555, 3.827, 5.538], [9.131, 9.159, 10.257], [10.036, 6.699, 10.112], [2.626, 10.122, 6.838], [2.596, 10.861, 10.224], [0.481, 7.38, 1.205], [2.036, 2.68, 9.976], [4.31, 4.077, 10.194], [7.085, 2.867, 9.844], [2.201, 5.325, 5.94], [4.869, 1.689, 10.273], [8.532, 10.746, 1.171], [7.498, 10.725, 7.463], [9.065, 9.482, 5.098], [8.212, 4.56, 5.586], [6.26, 10.902, 10.729], [8.468, 6.936, 4.499], [7.575, 6.265, 9.498], [2.72, 4.617, 1.424], [4.8, 2.939, 1.862], [8.623, 4.202, 3.166], [3.094, 1.36, 7.959], [2.973, 8.387, 5.034], [6.32, 5.18, 3.181], [2.032, 1.452, 1.434], [5.24, 10.727, 8.386], [6.164, 4.902, 0.719], [6.539, 10.884, 3.036], [6.851, 8.682, 9.376], [7.214, 2.106, 4.157], [9.848, 8.944, 7.656], [9.822, 6.225, 7.66], [10.777, 7.041, 5.263], [6.593, 8.529, 1.242], [10.888, 0.094, 9.093], [7.638, 7.791, 7.114], [2.69, 6.051, 9.766], [3.671, 4.886, 3.866], [10.831, 5.373, 2.827], [4.336, 6.72, 2.002], [3.012, 2.588, 5.257], [8.464, 0.821, 9.515]], "Ti": [[3.691, 4.112, 5.592], [1.366, 1.131, 10.92], [9.864, 10.945, 10.853], [7.766, 1.058, 2.672], [10.514, 5.94, 1.008], [9.568, 5.376, 4.349], [7.048, 3.892, 4.412], [2.841, 5.796, 7.94], [6.522, 1.024, 9.217], [8.835, 2.742, 10.515], [10.365, 10.989, 4.84], [5.702, 3.086, 0.343], [2.155, 10.245, 4.939], [10.427, 5.113, 9.165], [7.37, 9.564, 0.082], [6.454, 9.273, 7.639], [9.435, 10.722, 7.999], [3.452, 8.295, 6.787], [4.562, 4.973, 2.298], [8.598, 7.543, 9.006], [7.792, 5.001, 1.68], [2.416, 4.409, 10.725], [4.077, 2.626, 8.806], [9.183, 7.963, 5.994], [0.468, 5.859, 6.491], [3.426, 10.593, 8.58]]}}, "structure_relaxed_by_dft": {"cubic_cell_side_angstrom": 11.028, "positions_angstrom": {"Ba": [[4.32, 0.179, 1.505], [1.295, 2.972, 3.324], [5.972, 7.983, 3.763], [0.986, 8.507, 9.768], [5.317, 0.936, 5.55], [9.711, 8.841, 2.527], [0.808, 2.281, 7.322], [6.968, 4.589, 7.755], [5.113, 6.997, 10.447], [1.946, 6.889, 3.338]], "O": [[9.559, 0.718, 3.465], [9.544, 3.541, 9.006], [0.593, 9.61, 4.165], [1.009, 0.826, 5.094], [0.497, 4.83, 10.836], [10.389, 1.773, 0.116], [0.92, 4.845, 8.162], [7.443, 2.292, 1.238], [5.239, 9.048, 6.307], [5.678, 2.222, 7.934], [4.34, 6.671, 7.376], [9.041, 4.345, 0.46], [3.464, 10.859, 3.935], [0.33, 10.436, 0.624], [9.897, 0.647, 6.563], [8.71, 6.588, 1.599], [3.541, 8.783, 8.762], [1.768, 7.285, 7.372], [3.631, 4.083, 7.632], [10.834, 4.45, 5.449], [5.586, 3.868, 5.561], [9.138, 9.155, 10.31], [10.037, 6.71, 10.12], [2.64, 10.146, 6.844], [2.593, 10.892, 10.246], [0.494, 7.394, 1.196], [2.031, 2.681, 9.996], [4.317, 4.083, 10.214], [7.098, 2.864, 9.87], [2.207, 5.326, 5.951], [4.882, 1.706, 10.282], [8.533, 10.751, 1.17], [7.496, 10.752, 7.464], [9.138, 9.469, 5.106], [8.258, 4.515, 5.574], [6.275, 10.933, 10.752], [8.456, 6.932, 4.53], [7.567, 6.279, 9.513], [2.713, 4.592, 1.421], [4.837, 2.947, 1.859], [8.61, 4.251, 3.154], [3.117, 1.363, 7.98], [2.989, 8.407, 5.042], [6.307, 5.204, 3.184], [2.03, 1.448, 1.45], [5.249, 10.741, 8.404], [6.168, 4.93, 0.711], [6.578, 10.868, 3.063], [6.867, 8.711, 9.389], [7.207, 2.124, 4.114], [9.816, 8.946, 7.706], [9.817, 6.217, 7.664], [10.775, 7.032, 5.288], [6.539, 8.55, 1.229], [10.889, 0.066, 9.11], [7.629, 7.799, 7.128], [2.69, 6.052, 9.772], [3.653, 4.877, 3.867], [10.838, 5.391, 2.824], [4.311, 6.722, 1.995], [3.063, 2.587, 5.29], [8.466, 0.81, 9.52]], "Ti": [[3.72, 4.127, 5.607], [1.352, 1.124, 10.955], [9.869, 10.947, 10.87], [7.791, 1.035, 2.672], [10.531, 5.955, 1.014], [9.578, 5.381, 4.364], [7.055, 3.901, 4.394], [2.837, 5.816, 7.947], [6.526, 1.011, 9.22], [8.83, 2.748, 10.594], [10.415, 10.996, 4.846], [5.714, 3.113, 0.315], [2.183, 10.264, 4.939], [10.431, 5.129, 9.172], [7.358, 9.572, 0.082], [6.468, 9.281, 7.64], [9.434, 10.737, 8.008], [3.452, 8.317, 6.802], [4.551, 4.976, 2.294], [8.608, 7.564, 9.038], [7.786, 5.069, 1.681], [2.396, 4.408, 10.733], [4.085, 2.651, 8.818], [9.197, 7.949, 6.006], [0.477, 5.837, 6.496], [3.426, 10.622, 8.6]]}}, "run_times": ["melt and quench on the learned potential PET-MAD-S 1.6 (with VASP's single points, to correct its pressure), 6 runs (98 to 100 atoms): 5,301 to 6,406 s each on 4 vCPUs (AMD EPYC, Intel Xeon).", "r²SCAN+rVV10 relaxation in VASP, 6 runs (98 to 100 atoms): 1,167 to 5,300 s each on 16 vCPUs (AMD EPYC, Intel Xeon).", "r²SCAN response to a field in VASP, 4 runs (98 atoms): 1,116 to 2,567 s each on 16 vCPUs (AMD EPYC, Intel Xeon).", "r²SCAN+rVV10 force constants in VASP, 4 runs (98 atoms): 705 to 1,806 s each on 16 vCPUs (AMD EPYC, Intel Xeon).", "r²SCAN+rVV10 elastic constants in VASP, 6 runs (98 to 100 atoms): 1,352 to 2,993 s each on 16 vCPUs (AMD EPYC, Intel Xeon).", "HSE06 levels in VASP, 4 runs (98 atoms): 244 to 443 s each on 16 vCPUs (AMD EPYC, Intel Xeon).", "r²SCAN optical spectrum in VASP, 4 runs (98 atoms): 818 to 1,521 s each on 16 vCPUs (AMD EPYC, Intel Xeon)."]}